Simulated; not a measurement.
{"formula": "La4IrIn3", "space_group": "P4/mmm", "property": "Mössbauer parameters", "of": {"nucleus": "193Ir"}, "method": {"name": "r²SCAN", "program": "our DFT code", "known_error": "In our tests its isomer shifts missed 7 measured ones by 0.12 mm/s on average, of a range of 2.5, but none was in an alloy."}, "notes": ["The parameters are for atoms at rest. They are calculated with harder PAW data than usual. Velocities are for the γ ray of 73 keV. The splitting has the sign of eQVzz, for the ground level's tabulated quadrupole moment Q of +751 mb (Stone, IAEA, INDC(NDS)-0833, 2021).", "The hyperfine field rests on the calculated magnetic order, leaves out its orbital and dipolar parts, which can be as large, and isn't given as a value. It has hardly been tested at this nucleus, and may be several times off.", "The isomer shift is against Ir metal, from the density at the nucleus by a straight line that is fitted to the measured shifts of 7 sites. So few sites make the known error itself unsure, and five of them are complex ions, which we calculated in salts of our own choice. We have compared this nucleus's splitting with measurement in only one oxide, where they agreed.", "Spin–orbit coupling is left out, which can move the gradients at and beside Ir and In. In our tests it moved some heavy elements' by next to nothing, and Bi's in Bi₂Se₃ by over half.", "The gradients are those of the magnetic state, whose order, uneven filling of the orbitals or slight distortion can give a site a gradient or an asymmetry that the structure's symmetry forbids.", "In our repeats, our DFT code's and VASP's largest splittings of this nucleus differed by over a quarter in 8 of 34 crystals."], "caution": "The crystal's structure or ground state is in some doubt; see the notes after the results.", "values": {"sites": {"Ir": {"isomer_shift_mm_per_s": 2.22, "contact_hyperfine_field_T": null}}}, "structure": {"cell": {"a": 3.627, "c": 17.508}, "sites": [["La", "2g", 0, 0, 0.0985], ["La", "2g", 0, 0, 0.368], ["Ir", "1c", 0.5, 0.5, 0], ["In", "1d", 0.5, 0.5, 0.5], ["In", "2h", 0.5, 0.5, 0.2383]], "relaxed_in": "r²SCAN", "starting_structure": "a guess, made by putting other elements into a known structure and scaling its cell"}, "ground_state": {"method": "r²SCAN", "program": "our DFT code", "energy_above_hull_meV_per_atom": 67, "magnetic_order": "ferromagnetic", "kind_of_order_is_decided_in_this_method": false}, "notes_on_the_results": {"notes": ["At Ir, a coarser mesh of k-points changes the quadrupole splitting by 0.10 mm/s.", "At Ir the calculation gives a contact hyperfine field of +0.1 T, counted as positive along the crystal's net spin moment.", "By Löwdin's projections, Ir's d orbitals hold 8.11 electrons, and dxy + dx²−y² − (dxz + dyz)/2 − dz² is −0.01, with z along the axis of Vzz. These counts move charge from anions to cations, so they compare only between sites with like neighbours, and to about 0.03 electron. A positive imbalance makes Vzz more positive, but uneven p orbitals, which aren't counted, often outweigh it.", "The remaining notes are on the crystal's structure and ground state.", "The magnetic order is undecided, since the lowest states are too close to rank with confidence. DFT often gives a metal weak moments that the real one lacks, so this one's may not be real."]}, "run_times": {"this_property": ["Our DFT code, r²SCAN single point with electric field gradients, 2 runs (8 atoms, spin-polarised, 800 eV cutoff): 4.3 min (800 k-points) and 5.1 min (1,734 k-points) on 16 vCPUs (AMD EPYC).", "Our DFT code, r²SCAN single point (8 atoms, 392 k-points, spin-polarised): 2.2 min on 4 vCPUs (AMD EPYC).", "Together these used 2.7 vCPU-hours."]}}